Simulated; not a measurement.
{"material": "amorphous Al₀.₈Ga₀.₂O₁.₅ on monolayer MoSe₂", "family": "amorphous insulators on monolayer channels", "design": {"channel": "MoSe2", "host": "Al", "guest": "Ga", "share": 0.2, "nitrogen": 0}, "what": "one periodic stack of amorphous Al₀.₈Ga₀.₂O₁.₅ and monolayer MoSe₂, with two interfaces", "formula": "Al48Ga12Mo12H8O94Se24", "method": "A stack is periodic, with one perfect trigonal prismatic sheet of 12 formula units between the two faces of a film of the insulator. The film was melted and quenched alone by the learned potential PET-MAD, with every mass set to 25 u, and four hydrogens on each face, which extra anions balance (two H₂O in an oxide). Restraints kept it within 21 Å, the anions apart, and each hydrogen on an anion near its face. That potential, with D3's dispersion, laid the sheet on the film and set the stack's height. Then r²SCAN+rVV10 relaxed its atoms for up to about eight steps at Γ, and r²SCAN at one other k-point lined up the sheet and the film's middle by the potentials at their atoms. The insulator's edges are medians over 6 cells of the glass alone, which PET-MAD quenched and r²SCAN relaxed. They are from PBE0 with 1/ε∞ of exact exchange, in one snapshot of PET-MAD's zero-point and 300 K vibrations. The sheet is cut from the 2H crystal, as r²SCAN+rVV10 relaxes that. Its edges are the free sheet's in HSE06, each moved as spin–orbit coupling moves r²SCAN's. The code is our DFT code, but for the crystal, the spin–orbit shifts and the glass's ε∞, which are VASP's.", "check_against_measurements": {"summary": "This method failed its check, against 20 barriers for holes by photoemission on MoS₂ and WS₂ of one or more layers. A change of insulator was 1.31 eV off (root mean square), where 0.5 was allowed and predicting no change gives 1.28. The values were 1.0 eV off, and the worst, one each of TiO₂ and ZnO, 2.5 eV. Three changes of channel on silica were 0.95 eV off, against 0.57. Six conduction edges by internal photoemission were from 0.4 eV too low to 1.4 eV too high. These figures are from before hydrogen was tethered to the anions in the melt. The channel's gap, which the barrier for electrons subtracts, is unchecked, as are the density, the permittivity and the bonds.", "properties": {}}, "caveats": ["The barriers rest on the dipoles of the film's faces, which the potential and the assumed amount of hydrogen set, and the standard errors leave that out. The potential feels no long-range field, and nothing keeps a film unpolarised. So a stack's barriers are for the film's middle, between faces whose own can differ by 2 eV. An insulator that is grown on a sheet may meet it quite differently, and its screening of the sheet's gap isn't included.", "A stack has a gap if r²SCAN gives it over 0.3 eV at its one k-point. The others are averaged in, and the mean is unsound if they are the majority.", "By our own rule, a cell is partly crystallised if its cations' strongest Bragg peak is over half a perfect crystal's. Glassy ones have 0.15 to 0.4 of it, and some lie between.", "The hybrid's gaps of these glasses can miss those of real films by about 2 eV either way. Silica's is 9.9 eV against a measured 8.9 (Afanas'ev and Stesmans, 2000).", "The quick quench leaves defects in some films, such as molecules of water, or silicon with under four anions."], "this_stack": {"electron_barrier_ev": 0.461, "hole_barrier_ev": 4.342, "r2scan_gap_at_one_k_point_ev": 1.707}, "mean_of_all_stacks": {"electron_barrier_ev": 1.09, "hole_barrier_ev": 3.712, "percent_with_a_gap": 100.0}, "partly_crystallised": false, "strongest_bragg_peak_of_the_cations": 0.212, "closest_pair_across_without_hydrogen": {"atoms": "Se–O", "angstrom": 2.93}, "hydrogens_on_no_anion": 0, "oxygens_with_two_or_more_hydrogens": 0, "quench_ps": 14.7, "structure_from_learned_potential": {"lattice_angstrom": [[11.46, 0.0, 0.0], [-5.73, 9.924, 0.0], [0.0, 0.0, 25.865]], "sites_fractional": [["Mo", 0.1827, 0.6927, 0.0562], ["Se", 0.8497, 0.3587, 0.9919], ["Se", 0.8505, 0.36, 0.1199], ["Mo", 0.3504, 0.027, 0.0564], ["Se", 0.0166, 0.6924, 0.9917], ["Se", 0.0157, 0.6932, 0.1194], ["Mo", 0.1835, 0.1938, 0.0562], ["Se", 0.849, 0.859, 0.9924], ["Se", 0.8513, 0.8594, 0.1197], ["Mo", 0.3492, 0.5262, 0.0565], ["Se", 0.0165, 0.1923, 0.9923], ["Se", 0.0165, 0.1937, 0.1203], ["Mo", 0.5165, 0.8591, 0.0568], ["Se", 0.1833, 0.5267, 0.9919], ["Se", 0.1825, 0.527, 0.1201], ["Mo", 0.5168, 0.3609, 0.0573], ["Se", 0.1847, 0.0273, 0.9918], ["Se", 0.1833, 0.0268, 0.1194], ["Mo", 0.6826, 0.6918, 0.0567], ["Se", 0.3507, 0.3601, 0.9926], ["Se", 0.3493, 0.3605, 0.1209], ["Mo", 0.8509, 0.0264, 0.0567], ["Se", 0.5162, 0.6929, 0.9927], ["Se", 0.5163, 0.6925, 0.1206], ["Mo", 0.6841, 0.1928, 0.0565], ["Se", 0.3497, 0.8597, 0.9929], ["Se", 0.3491, 0.8593, 0.1206], ["Mo", 0.8497, 0.5256, 0.056], ["Se", 0.5175, 0.1951, 0.9936], ["Se", 0.5175, 0.1933, 0.1208], ["Mo", 0.0174, 0.86, 0.0555], ["Se", 0.6824, 0.5256, 0.9924], ["Se", 0.6855, 0.5271, 0.1207], ["Mo", 0.0171, 0.3595, 0.0561], ["Se", 0.6843, 0.026, 0.9933], ["Se", 0.6835, 0.0258, 0.1207], ["O", 0.7127, 0.0876, 0.5944], ["Al", 0.3235, 0.8783, 0.4799], ["O", 0.1057, 0.8404, 0.7507], ["O", 0.5809, 0.9696, 0.6964], ["O", 0.1941, 0.3935, 0.4786], ["O", 0.1667, 0.2544, 0.2409], ["Al", 0.2234, 0.1459, 0.2653], ["O", 0.3111, 0.9703, 0.8275], ["O", 0.9246, 0.3758, 0.8107], ["O", 0.6233, 0.4907, 0.5704], ["Al", 0.5128, 0.4495, 0.4289], ["Al", 0.922, 0.1105, 0.7427], ["Al", 0.7759, 0.4913, 0.5878], ["O", 0.8709, 0.0452, 0.679], ["Al", 0.8615, 0.2564, 0.5857], ["Al", 0.0997, 0.1647, 0.5773], ["Al", 0.2987, 0.3399, 0.5083], ["O", 0.8923, 0.5294, 0.2135], ["Al", 0.4577, 0.3867, 0.6018], ["O", 0.526, 0.042, 0.9048], ["Al", 0.9549, 0.8492, 0.7498], ["O", 0.7769, 0.7636, 0.5391], ["O", 0.4879, 0.4915, 0.2887], ["O", 0.2945, 0.0237, 0.484], ["O", 0.3926, 0.9411, 0.2821], ["O", 0.5294, 0.8366, 0.7987], ["O", 0.2222, 0.8043, 0.6518], ["Al", 0.3314, 0.5756, 0.6311], ["O", 0.1541, 0.9749, 0.242], ["O", 0.7904, 0.05, 0.4866], ["O", 0.3905, 0.2023, 0.2805], ["Al", 0.2242, 0.8264, 0.7925], ["O", 0.3823, 0.7297, 0.3581], ["Al", 0.3404, 0.219, 0.6976], ["O", 0.7222, 0.5254, 0.2952], ["Al", 0.3957, 0.6929, 0.7513], ["O", 0.8789, 0.2857, 0.4659], ["O", 0.3041, 0.3417, 0.7158], ["Al", 0.2745, 0.7798, 0.5904], ["Al", 0.7837, 0.8112, 0.3664], ["O", 0.8563, 0.8073, 0.3005], ["Al", 0.0334, 0.088, 0.3767], ["Al", 0.7759, 0.0895, 0.3424], ["O", 0.8235, 0.38, 0.5551], ["O", 0.0106, 0.0236, 0.746], ["O", 0.8064, 0.7544, 0.7796], ["Al", 0.22, 0.8646, 0.2645], ["O", 0.5365, 0.6622, 0.7415], ["O", 0.6211, 0.7059, 0.34], ["O", 0.1688, 0.7175, 0.235], ["O", 0.3202, 0.6581, 0.5741], ["O", 0.8582, 0.9986, 0.3643], ["Al", 0.2616, 0.6877, 0.4062], ["Al", 0.4023, 0.8621, 0.6777], ["O", 0.6993, 0.7927, 0.6414], ["O", 0.4251, 0.5121, 0.5228], ["Ga", 0.7064, 0.9671, 0.6496], ["Al", 0.6516, 0.6149, 0.7707], ["O", 0.1195, 0.1408, 0.5063], ["O", 0.4689, 0.2562, 0.746], ["O", 0.4772, 0.2977, 0.6526], ["O", 0.171, 0.4698, 0.643], ["Al", 0.0327, 0.0334, 0.6688], ["O", 0.3509, 0.8336, 0.7448], ["O", 0.2233, 0.4128, 0.3336], ["O", 0.786, 0.8231, 0.4369], ["O", 0.1152, 0.0094, 0.409], ["O", 0.6403, 0.2587, 0.4595], ["O", 0.2113, 0.0532, 0.6784], ["Al", 0.0662, 0.3203, 0.6687], ["Ga", 0.4192, 0.5772, 0.3321], ["O", 0.8995, 0.59, 0.485], ["Al", 0.7005, 0.1244, 0.4599], ["O", 0.049, 0.2823, 0.7372], ["O", 0.3867, 0.0675, 0.3731], ["O", 0.0864, 0.4407, 0.2426], ["O", 0.4032, 0.7069, 0.6771], ["O", 0.5147, 0.1952, 0.5592], ["O", 0.9072, 0.3053, 0.6507], ["O", 0.0039, 0.8391, 0.4896], ["Al", 0.8355, 0.7013, 0.4553], ["Ga", 0.4627, 0.185, 0.4925], ["O", 0.7818, 0.1009, 0.7717], ["Al", 0.5812, 0.6394, 0.6774], ["O", 0.3333, 0.7207, 0.4697], ["O", 0.9914, 0.2353, 0.5568], ["O", 0.5677, 0.3768, 0.3826], ["Al", 0.0346, 0.5579, 0.2477], ["O", 0.5665, 0.752, 0.516], ["O", 0.4367, 0.9158, 0.6078], ["O", 0.6723, 0.6877, 0.2171], ["O", 0.8255, 0.4212, 0.3914], ["O", 0.6979, 0.1375, 0.3919], ["O", 0.2466, 0.5386, 0.7703], ["Al", 0.4549, 0.1028, 0.3115], ["Ga", 0.5449, 0.3735, 0.3092], ["Al", 0.3919, 0.6483, 0.5145], ["O", 0.1372, 0.6701, 0.819], ["O", 0.0696, 0.2313, 0.411], ["Ga", 0.9753, 0.4175, 0.3619], ["O", 0.6473, 0.5408, 0.708], ["O", 0.1921, 0.7893, 0.5354], ["Al", 0.0258, 0.9095, 0.2934], ["Al", 0.8722, 0.4148, 0.6895], ["Al", 0.2193, 0.3754, 0.7614], ["O", 0.5147, 0.0019, 0.4942], ["Al", 0.4653, 0.0805, 0.8497], ["Al", 0.475, 0.8454, 0.305], ["O", 0.1318, 0.5137, 0.4026], ["O", 0.1336, 0.8599, 0.325], ["O", 0.7572, 0.435, 0.6503], ["Al", 0.1298, 0.006, 0.4774], ["Al", 0.0992, 0.3369, 0.2852], ["Ga", 0.8507, 0.5687, 0.3447], ["O", 0.2244, 0.8186, 0.4201], ["Al", 0.0599, 0.5246, 0.7836], ["O", 0.0029, 0.9864, 0.5972], ["O", 0.46, 0.5329, 0.6305], ["O", 0.5958, 0.1247, 0.8024], ["O", 0.8611, 0.698, 0.3874], ["O", 0.7323, 0.3234, 0.7326], ["O", 0.3959, 0.4952, 0.404], ["O", 0.4331, 0.6966, 0.2682], ["Al", 0.7716, 0.2552, 0.7874], ["O", 0.4085, 0.3059, 0.4701], ["Ga", 0.8636, 0.8077, 0.605], ["Al", 0.6533, 0.2747, 0.3855], ["O", 0.0111, 0.5325, 0.7204], ["O", 0.6536, 0.5678, 0.4662], ["O", 0.9661, 0.8416, 0.6755], ["Al", 0.2202, 0.9453, 0.3824], ["O", 0.1058, 0.202, 0.6446], ["O", 0.095, 0.0841, 0.3143], ["Al", 0.6663, 0.6474, 0.2815], ["Al", 0.0141, 0.7199, 0.5283], ["Al", 0.6091, 0.6123, 0.5273], ["Al", 0.6011, 0.9957, 0.7657], ["O", 0.9375, 0.2574, 0.3252], ["O", 0.9148, 0.6679, 0.586], ["O", 0.5758, 0.4996, 0.8188], ["O", 0.4662, 0.2373, 0.8622], ["Ga", 0.8254, 0.4069, 0.48], ["Ga", 0.0103, 0.2382, 0.4828], ["Ga", 0.5484, 0.0584, 0.5669], ["Ga", 0.7348, 0.8759, 0.4947], ["Al", 0.6166, 0.3695, 0.6998], ["O", 0.2726, 0.3136, 0.8165], ["Al", 0.1393, 0.8744, 0.6846], ["O", 0.6377, 0.9766, 0.3077], ["O", 0.2935, 0.2838, 0.5726], ["O", 0.6153, 0.2452, 0.3173], ["Ga", 0.4491, 0.3322, 0.8051], ["O", 0.9908, 0.5521, 0.3167], ["Al", 0.2099, 0.4049, 0.4056], ["H", 0.8132, 0.509, 0.2333], ["H", 0.3511, 0.6591, 0.248], ["H", 0.1968, 0.3064, 0.2092], ["H", 0.7541, 0.7633, 0.2051], ["H", 0.5946, 0.8147, 0.8121], ["H", 0.2601, 0.3297, 0.8521], ["H", 0.5166, 0.9552, 0.9047], ["H", 0.5303, 0.3021, 0.8862]]}, "structure_after_r2scan": {"lattice_angstrom": [[11.46, 0.0, 0.0], [-5.73, 9.924, 0.0], [0.0, 0.0, 25.865]], "sites_fractional": [["Mo", 0.2284, 0.7559, 0.0618], ["Se", 0.8965, 0.4233, 0.996], ["Se", 0.8965, 0.4234, 0.1244], ["Mo", 0.3965, 0.0903, 0.0613], ["Se", 0.0639, 0.7578, 0.9967], ["Se", 0.0616, 0.7561, 0.1252], ["Mo", 0.2309, 0.2579, 0.0606], ["Se", 0.8963, 0.923, 0.9973], ["Se", 0.896, 0.9224, 0.1259], ["Mo", 0.3959, 0.5903, 0.0606], ["Se", 0.0626, 0.256, 0.9967], ["Se", 0.064, 0.2582, 0.1245], ["Mo", 0.5622, 0.9237, 0.0611], ["Se", 0.2294, 0.591, 0.9965], ["Se", 0.2293, 0.589, 0.1254], ["Mo", 0.5635, 0.424, 0.0609], ["Se", 0.23, 0.0901, 0.9968], ["Se", 0.2308, 0.0924, 0.1252], ["Mo", 0.7289, 0.7559, 0.0612], ["Se", 0.3969, 0.4241, 0.9963], ["Se", 0.3975, 0.425, 0.1253], ["Mo", 0.8963, 0.0893, 0.0616], ["Se", 0.563, 0.7575, 0.9967], ["Se", 0.5612, 0.757, 0.1248], ["Mo", 0.7302, 0.2567, 0.0605], ["Se", 0.3931, 0.9213, 0.9979], ["Se", 0.3953, 0.9231, 0.1261], ["Mo", 0.8966, 0.59, 0.0603], ["Se", 0.5627, 0.2571, 0.9969], ["Se", 0.5643, 0.2575, 0.1252], ["Mo", 0.0634, 0.9237, 0.0613], ["Se", 0.7295, 0.5904, 0.9964], ["Se", 0.731, 0.589, 0.1247], ["Mo", 0.0632, 0.424, 0.0605], ["Se", 0.7309, 0.0896, 0.9972], ["Se", 0.7293, 0.0903, 0.1255], ["O", 0.7025, 0.0713, 0.593], ["Al", 0.3128, 0.8631, 0.4785], ["O", 0.1009, 0.832, 0.7507], ["O", 0.5716, 0.9539, 0.6951], ["O", 0.1825, 0.3765, 0.4771], ["O", 0.1473, 0.2348, 0.2402], ["Al", 0.2083, 0.1261, 0.2614], ["O", 0.3087, 0.9508, 0.8298], ["O", 0.914, 0.3605, 0.8079], ["O", 0.6117, 0.4741, 0.5689], ["Al", 0.5015, 0.4344, 0.4271], ["Al", 0.9106, 0.0954, 0.7414], ["Al", 0.7639, 0.4734, 0.5858], ["O", 0.8602, 0.0295, 0.6778], ["Al", 0.8502, 0.24, 0.5839], ["Al", 0.0878, 0.1479, 0.5755], ["Al", 0.2878, 0.3247, 0.5068], ["O", 0.9204, 0.5954, 0.2234], ["Al", 0.4465, 0.3709, 0.6003], ["O", 0.5462, 0.0703, 0.9054], ["Al", 0.9477, 0.8366, 0.7494], ["O", 0.7655, 0.7475, 0.5387], ["O", 0.4779, 0.4778, 0.2882], ["O", 0.2834, 0.0078, 0.4835], ["O", 0.3871, 0.9313, 0.2816], ["O", 0.5169, 0.8201, 0.7981], ["O", 0.2133, 0.7912, 0.6509], ["Al", 0.3216, 0.5606, 0.6297], ["O", 0.1444, 0.9539, 0.2394], ["O", 0.7797, 0.0349, 0.4853], ["O", 0.3753, 0.1872, 0.2799], ["Al", 0.2174, 0.8131, 0.7924], ["O", 0.3715, 0.7161, 0.3574], ["Al", 0.3302, 0.2063, 0.6965], ["O", 0.711, 0.51, 0.2952], ["Al", 0.3861, 0.6782, 0.75], ["O", 0.8695, 0.2703, 0.4633], ["O", 0.2927, 0.3291, 0.713], ["Al", 0.2638, 0.7644, 0.5894], ["Al", 0.7735, 0.7963, 0.366], ["O", 0.8451, 0.791, 0.3011], ["Al", 0.024, 0.0706, 0.3743], ["Al", 0.7661, 0.0733, 0.3413], ["O", 0.8114, 0.3621, 0.5529], ["O", 0.0009, 0.0103, 0.7448], ["O", 0.7981, 0.7401, 0.7779], ["Al", 0.2153, 0.849, 0.2626], ["O", 0.5266, 0.6477, 0.7398], ["O", 0.61, 0.6896, 0.3409], ["O", 0.1866, 0.6996, 0.2404], ["O", 0.3109, 0.644, 0.5729], ["O", 0.8482, 0.9833, 0.364], ["Al", 0.2494, 0.6719, 0.405], ["Al", 0.3935, 0.8478, 0.6764], ["O", 0.6901, 0.7773, 0.6405], ["O", 0.4139, 0.4972, 0.5213], ["Ga", 0.6965, 0.9517, 0.6482], ["Al", 0.6423, 0.6018, 0.7694], ["O", 0.1076, 0.1234, 0.5049], ["O", 0.4579, 0.2442, 0.7451], ["O", 0.4669, 0.283, 0.6514], ["O", 0.1606, 0.4544, 0.6407], ["Al", 0.0217, 0.0182, 0.6675], ["O", 0.3441, 0.8215, 0.7437], ["O", 0.2084, 0.4008, 0.3309], ["O", 0.7759, 0.8075, 0.4366], ["O", 0.1035, 0.9909, 0.4076], ["O", 0.6289, 0.2413, 0.4582], ["O", 0.2024, 0.0402, 0.6772], ["Al", 0.0557, 0.3053, 0.6667], ["Ga", 0.4064, 0.5632, 0.3296], ["O", 0.8885, 0.5734, 0.4836], ["Al", 0.6897, 0.1081, 0.458], ["O", 0.0382, 0.2671, 0.7352], ["O", 0.3737, 0.0518, 0.3723], ["O", 0.0522, 0.4147, 0.2401], ["O", 0.3915, 0.6914, 0.6758], ["O", 0.5041, 0.1787, 0.558], ["O", 0.8962, 0.2897, 0.6488], ["O", 0.9927, 0.8223, 0.4886], ["Al", 0.8248, 0.6851, 0.454], ["Ga", 0.4518, 0.1698, 0.4912], ["O", 0.7696, 0.0843, 0.7702], ["Al", 0.5715, 0.6242, 0.676], ["O", 0.3232, 0.7059, 0.4683], ["O", 0.9803, 0.2194, 0.555], ["O", 0.5549, 0.3594, 0.3815], ["Al", 0.0341, 0.5534, 0.2497], ["O", 0.5561, 0.7368, 0.5149], ["O", 0.4269, 0.8997, 0.6064], ["O", 0.6612, 0.6814, 0.2191], ["O", 0.8133, 0.4048, 0.3906], ["O", 0.6857, 0.1208, 0.3902], ["O", 0.2358, 0.5238, 0.768], ["Al", 0.4419, 0.0899, 0.3105], ["Ga", 0.5337, 0.359, 0.3076], ["Al", 0.3817, 0.6338, 0.5131], ["O", 0.1263, 0.655, 0.8164], ["O", 0.0618, 0.2146, 0.4088], ["Ga", 0.9638, 0.3995, 0.3624], ["O", 0.6374, 0.5261, 0.7068], ["O", 0.1809, 0.7726, 0.5344], ["Al", 0.0141, 0.8865, 0.2902], ["Al", 0.8606, 0.3989, 0.6877], ["Al", 0.2084, 0.3605, 0.7595], ["O", 0.5038, 0.9856, 0.4926], ["Al", 0.4615, 0.0703, 0.8504], ["Al", 0.4652, 0.8316, 0.3039], ["O", 0.1206, 0.4976, 0.4029], ["O", 0.1238, 0.8403, 0.3227], ["O", 0.7455, 0.4187, 0.6485], ["Al", 0.1186, 0.9891, 0.4759], ["Al", 0.0834, 0.3219, 0.2825], ["Ga", 0.8433, 0.5555, 0.343], ["O", 0.2127, 0.803, 0.419], ["Al", 0.0491, 0.5098, 0.7813], ["O", 0.9912, 0.9699, 0.5961], ["O", 0.4504, 0.5182, 0.6292], ["O", 0.5844, 0.1098, 0.8003], ["O", 0.8515, 0.6822, 0.3867], ["O", 0.7206, 0.3072, 0.7308], ["O", 0.3828, 0.4771, 0.4019], ["O", 0.4211, 0.6821, 0.2672], ["Al", 0.7598, 0.2388, 0.7859], ["O", 0.3988, 0.2916, 0.4692], ["Ga", 0.8538, 0.7909, 0.6039], ["Al", 0.6414, 0.2587, 0.3839], ["O", 0.9995, 0.5183, 0.7181], ["O", 0.6424, 0.552, 0.4648], ["O", 0.9583, 0.828, 0.6749], ["Al", 0.2075, 0.9274, 0.3801], ["O", 0.0933, 0.1858, 0.6426], ["O", 0.0837, 0.0609, 0.3123], ["Al", 0.6571, 0.6338, 0.2822], ["Al", 0.0033, 0.7031, 0.527], ["Al", 0.5981, 0.5967, 0.526], ["Al", 0.5875, 0.9787, 0.7648], ["O", 0.9244, 0.2403, 0.325], ["O", 0.903, 0.6502, 0.5847], ["O", 0.5652, 0.4871, 0.8174], ["O", 0.4513, 0.2218, 0.8611], ["Ga", 0.8143, 0.3906, 0.4771], ["Ga", 1.0, 0.2221, 0.4807], ["Ga", 0.538, 0.0419, 0.5651], ["Ga", 0.7247, 0.8607, 0.494], ["Al", 0.606, 0.3549, 0.6986], ["O", 0.261, 0.2989, 0.8144], ["Al", 0.1319, 0.862, 0.6841], ["O", 0.6299, 0.9583, 0.3066], ["O", 0.2824, 0.2684, 0.5712], ["O", 0.6033, 0.2299, 0.3159], ["Ga", 0.4391, 0.3191, 0.8052], ["O", 0.9847, 0.537, 0.3184], ["Al", 0.1987, 0.3891, 0.4035], ["H", 0.8256, 0.541, 0.2303], ["H", 0.3369, 0.6538, 0.2487], ["H", 0.1341, 0.2518, 0.2038], ["H", 0.7233, 0.7741, 0.2108], ["H", 0.579, 0.7998, 0.8155], ["H", 0.2392, 0.3032, 0.8501], ["H", 0.5667, 0.0002, 0.9115], ["H", 0.5043, 0.2784, 0.8895]]}, "definitions": "The barrier for holes is the channel's valence edge less the insulator's, and that for electrons is the insulator's conduction edge less the channel's. By our own rule, the glass's valence edge passes over one filled level for every 20 anions, which in oxides usually puts it 0.2 to 0.7 eV under the highest, and with nitrogen can put it further. Its conduction edge passes over up to as many empty levels that are spread over fewer than ten atoms.", "run_times": ["r²SCAN and HSE06 on the channel in our DFT code, 2 runs (3 to 12 atoms): 10 to 58 s each on 16 vCPUs (AMD EPYC).", "melt, quench and vibrations of the glass with PET-MAD, 6 runs (125 atoms): 2,874 to 4,564 s each on 4 vCPUs (AMD EPYC).", "r²SCAN relaxation of the glass in our DFT code, 6 runs (125 atoms): 117 to 201 s each on 16 vCPUs (AMD EPYC).", "levels of the glass in our DFT code, once with HSE06 and twice with dielectric-dependent PBE0, 6 runs (125 atoms): 174 to 413 s each on 16 vCPUs (AMD EPYC, Intel Xeon).", "melt and quench of the film with PET-MAD, 16 runs (162 atoms): 1,390 to 3,641 s each on 4 vCPUs (AMD EPYC, Intel Xeon).", "relaxation of the sheet on the film with PET-MAD and D3, 16 runs (198 atoms): 428 to 922 s each on 4 vCPUs (AMD EPYC, Intel Xeon).", "r²SCAN+rVV10 relaxation of the stack in our DFT code, 16 runs (198 atoms): 62 to 133 s each on 16 vCPUs (AMD EPYC)."]}